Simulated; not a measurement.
{"formula": "C12H22N4O10", "space_group": "P-1", "property": "orbital make-up of the electronic states", "method": {"name": "r²SCAN+rVV10, with Löwdin's projections of the states", "program": "our DFT code", "known_error": "In our tests on 61 crystals, our DFT code and VASP agreed within 0.05 eV on a centre and 1 point on a share nine times in ten, but another choice of orbitals often changes a share by 10 to 60% of itself, and typically moves a centre by 0.1 eV, or by 0.3 for an early metal's d and 0.7 for a metal's p."}, "notes": ["Our DFT code projects the states on free atoms' orbitals, made orthogonal by Löwdin's method, and our own script averages over energy, so counts and shares are approximate.", "A shell's centre is the mean energy of the middle 80% of its filled states, over all its element's atoms, and its marks are the means around their 10% and 90% points. Its count includes its share of the bonds, so a formally empty shell has one too.", "Energies are from the valence-band top, and states are counted down to −12 eV. A shell may have gaps between its marks, so its centre is a mean and needn't be a level. Weight in a distant band can pull a mark far out, and the centre too.", "The shares of the highest filled and the lowest empty state are means over any states that are degenerate with them. Those within 0.3 eV can differ, since a flatter band nearby can outweigh that state.", "The rest of the states lies in shells that aren't named, such as most elements' outer s, or in no orbital, as between the atoms.", "The remaining notes are on the crystal's structure and ground state.", "In a crystal of molecules, the gap in r²SCAN+rVV10 was typically 35 to 45% narrower than by G₀W₀ in our tests."], "caution": "Some of these results are doubtful; see the notes after them.", "values": {"filled_shells": {"C 2p": {"electrons_per_atom": 2.5, "centre_eV": -5.19, "lower_mark_eV": -9.4, "upper_mark_eV": -0.6}, "H 1s": {"electrons_per_atom": 0.5, "centre_eV": -6.75, "lower_mark_eV": -10.2, "upper_mark_eV": -2.9}, "O 2p": {"electrons_per_atom": 4.8, "centre_eV": -3.29, "lower_mark_eV": -7.7, "upper_mark_eV": -0.6}, "N 2p": {"electrons_per_atom": 3.6, "centre_eV": -6.17, "lower_mark_eV": -10.8, "upper_mark_eV": -2.2}}, "shares_within_0.3_eV_of_the_valence_band_top_percent": {"O 2p": 66, "C 2p": 27, "H 1s": 3, "N 2p": 1, "the rest": 3}, "shares_within_0.3_eV_of_the_conduction_band_bottom_percent": {"C 2p": 54, "N 2p": 37, "H 1s": 1, "O 2p": 1, "the rest": 8}, "shares_of_the_highest_filled_state_percent": {"O 2p": 65, "C 2p": 30, "H 1s": 1, "the rest": 3}, "shares_of_the_lowest_empty_state_percent": {"C 2p": 53, "N 2p": 36, "H 1s": 1, "O 2p": 1, "the rest": 9}}, "structure": {"cell": {"a": 6.624, "b": 7.084, "c": 9.274, "alpha": 89.68, "beta": 101.58, "gamma": 108.93}, "sites": [["C", "2i", 0.0099, 0.1104, 0.0046], ["C", "2i", 0.0621, 0.7838, 0.5424], ["C", "2i", 0.0687, 0.7258, 0.4042], ["C", "2i", 0.2452, 0.244, 0.0722], ["C", "2i", 0.2617, 0.464, 0.0685], ["C", "2i", 0.2761, 0.3572, 0.5803], ["H", "2i", 0.0358, 0.8452, 0.1075], ["H", "2i", 0.1682, 0.7418, 0.929], ["H", "2i", 0.1913, 0.8607, 0.6337], ["H", "2i", 0.203, 0.7353, 0.3526], ["H", "2i", 0.1909, 0.4237, 0.7788], ["H", "2i", 0.2123, 0.2453, 0.3583], ["H", "2i", 0.3536, 0.2232, 0.0032], ["H", "2i", 0.3665, 0.013, 0.8451], ["H", "2i", 0.3905, 0.0976, 0.2158], ["H", "2i", 0.4518, 0.4129, 0.6126], ["H", "2i", 0.4351, 0.8048, 0.1895], ["O", "2i", 0.1341, 0.8673, 0.9076], ["O", "2i", 0.232, 0.532, 0.9419], ["O", "2i", 0.3146, 0.1983, 0.2179], ["O", "2i", 0.3021, 0.5639, 0.1875], ["O", "2i", 0.4775, 0.0523, 0.7852], ["N", "2i", 0.1437, 0.3613, 0.6698], ["N", "2i", 0.1542, 0.27, 0.4507]], "relaxed_in": "r²SCAN+rVV10", "starting_structure": "a measured one from the Crystallography Open Database"}, "ground_state": {"method": "r²SCAN+rVV10", "program": "our DFT code", "energy_above_hull_meV_per_atom": 164, "magnetic_order": "none"}, "notes_on_the_results": {"notes": ["What a shell has below the lowest energy that is counted, as in the 2s bands of N, O and F, is left out, so its count can be short. That limit may run through a band here, so the marks and centres of H 1s and N 2p may depend on it.", "The remaining notes are on the crystal's structure and ground state.", "Its volume ends 5% smaller than in the measured structure from which it began. The calculation leaves out thermal and zero-point expansion."]}, "run_times": {"this_property": ["Our DFT code, r²SCAN+rVV10 single point with density of states (48 atoms, 48 k-points, 486-point k-mesh for the density of states): 99 s on 16 vCPUs (AMD EPYC)."]}}